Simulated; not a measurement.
{"formula": "Ba4AgAuO", "space_group": "Cmcm", "property": "Mössbauer parameters", "of": {"nucleus": "197Au"}, "method": {"name": "r²SCAN", "program": "dft", "known_error": "Those of linear gold(I) were 11 to 38% too small, and those of square-planar gold(III) up to 1.9 mm/s off, most of all where the measured one is near zero."}, "notes": ["Spin–orbit coupling is left out, which can move the gradients at and beside Au. In our tests it moved some heavy elements' by next to nothing, and Bi's in Bi₂Se₃ by over half.", "Where the asymmetry is near 1, the signs and Vzz's axis say little.", "The line was fitted to shifts from −1.47 to +2.45 mm/s, so one outside that range may be further off."], "values": {"sites": {"Au": {"isomer_shift_mm_per_s": null, "quadrupole_splitting_mm_per_s": 1.65, "Vzz_1e21_V_per_m2": 13.6, "asymmetry": 0.98}}}, "structure": {"cell": {"a": 7.424, "b": 17.789, "c": 7.411}, "sites": [["Ba", "4c", 0, 0.061, 0.25], ["Ba", "4c", 0, 0.42, 0.25], ["Ba", "8d", 0.25, 0.25, 0], ["Ag", "4c", 0, 0.616, 0.25], ["Au", "4c", 0, 0.8783, 0.25], ["O", "4c", 0, 0.2748, 0.25]], "relaxed_in": "r²SCAN", "starting_structure": "a calculated one from the Alexandria database"}, "ground_state": {"method": "r²SCAN", "program": "dft", "energy_above_hull_meV_per_atom": 51, "magnetic_order": "none"}, "notes_on_the_results": {"notes": ["The parameters are for atoms at rest. Velocities are for the γ ray of 77.3 keV. The splitting has the sign of eQVzz, for the ground level's tabulated quadrupole moment Q of +547 mb (Stone, IAEA, INDC(NDS)-0833, 2021).", "At Au the isomer shift comes out as +6.78 mm/s.", "At Au the asymmetry is so near 1 that the quadrupole splitting and Vzz have no sign.", "By Löwdin's projections in the DFT code, Au's d orbitals hold 9.72 electrons, and dxy + dx²−y² − (dxz + dyz)/2 − dz² is +0.02, with z along the axis of Vzz. These counts move charge from anions to cations, so they compare only between sites with like neighbours, and to about 0.03 electron. A positive imbalance makes Vzz more positive, but uneven p orbitals, which aren't counted, often outweigh it.", "The isomer shift is against a source in Pt, from the density at the nucleus by a straight line that is fitted to the measured shifts of 12 sites. It misses those by nearly a fifth of their range, so the shift isn't given as a value."]}, "run_times": {"this_property": ["r²SCAN single point with electric field gradients (14 atoms, 420 k-points): 2.8 min on 4 vCPUs (Intel Xeon).", "r²SCAN single point with electric field gradients on a coarser k-mesh as a check (14 atoms, 200 k-points): 20 s on 4 vCPUs (AMD EPYC).", "r²SCAN single point (14 atoms, 200 k-points): 25 s on 16 vCPUs (AMD EPYC).", "Together these used 19 vCPU-minutes."]}}